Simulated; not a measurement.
{"formula": "SrAu2F12", "space_group": "P-4m2", "property": "second-order optical susceptibility", "method": {"name": "r²SCAN perturbation theory to third order, for the electrons at low frequency with the ions held, on the structure from r²SCAN+rVV10", "program": "The DFT code, with our own scripts for the figures over directions", "known_error": "In our tests on 17 crystals with gaps over 1.5 eV in r²SCAN, a main entry was typically 15% from the one measured with infrared light and at worst 3 times it, in NaNO₂, and small entries were far rougher."}, "notes": ["The response has local fields but no excitons, and keeps r²SCAN's own gap, which is about 2.3 eV on its k-mesh, though a mesh can miss the band edges.", "d is half of χ⁽²⁾, in Voigt's notation with x, y and z along a, b and c. Symmetry, and Kleinman's at low frequency, gives the entries that aren't listed, and all change sign in the inverted crystal.", "A powder's d is Kurtz and Perry's root mean square over orientations, which ignores phase matching. The largest d is a size, without its sign.", "Miller's ratio is the powder's d over the cube of the mean linear susceptibility.", "The values leave out spin–orbit coupling.", "The remaining notes are on the crystal's structure and ground state.", "In our tests on compounds of Rh, Ir, Pd, Pt or Au with oxygen or a halogen, the gap in r²SCAN+rVV10 was typically 30 to 50% narrower than HSE06's, which may itself be too wide.", "With spin–orbit coupling a gap in r²SCAN+rVV10 is usually too narrow, so it needn't be nearer the real one than the gap without."], "caution": "Some of these results are doubtful; see the notes after them.", "values": {"powder_d_pm_per_V": 0.39, "largest_d_with_pump_and_harmonic_polarised_alike_pm_per_V": 0.53, "light_polarised_for_that_d": "at θ = 55° from z and φ = 0° from x", "d_pm_per_V": {"d31": -0.46}, "refractive_indices_for_light_polarised": {"across c": 1.57, "along c": 1.581}, "miller_ratio_pm_per_V": 0.121}, "structure": {"cell": {"a": 6.08, "c": 6.505}, "sites": [["Sr", "1a", 0, 0, 0], ["Au", "2g", 0, 0.5, 0.2587], ["F", "2g", 0, 0.5, 0.549], ["F", "2g", 0, 0.5, 0.9637], ["F", "8l", 0.2087, 0.2647, 0.2491]], "relaxed_in": "r²SCAN+rVV10", "starting_structure": "a guess, made by putting other elements into another crystal's structure, and relaxing or resizing it with learned potentials"}, "ground_state": {"method": "r²SCAN+rVV10", "program": "dft", "energy_above_hull_meV_per_atom": 0, "magnetic_order": "none"}, "notes_on_the_results": {"notes": ["A vibration at Γ is imaginary, at 56i cm⁻¹, so in r²SCAN+rVV10 the crystal would distort, unless zero-point motion or heat holds it. The values are for the structure as it stands."]}, "run_times": {"this_property": ["r²SCAN DFPT Raman tensors and χ⁽²⁾ with their ground state (15 atoms, 4×4×4 k-mesh, 5×5×5 k-mesh for the density and further k-points of its own for the field's response): 2.7 min on 16 vCPUs (AMD EPYC)."]}}